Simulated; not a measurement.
{"material": "amorphous Ge₂₈Sb₁₉Te₂₈Se₂₅", "family": "selector and phase-change alloys", "design": {"base": "Se", "second": "Te", "second_percent": 28, "third": "Ge", "third_percent": 28, "fourth": "Sb", "fourth_percent": 19}, "nominal_atomic_percent": {"Ge": 28.0, "Sb": 19.0, "Se": 25.0, "Te": 28.0}, "method": "One cell of this glass, which learned potentials quenched from the melt and DFT then relaxed. One cell's values scatter about the glass's. The melts were cooled under a load, which was chosen to bring six trial glasses near their measured densities. So fast a quench leaves more disorder than a real glass has, and the composition may really crystallise or unmix. VASP then calculated the cells in r²SCAN+rVV10 at one k-point, without spin. A learned potential proposes how the ions follow a strain or a field, and directions in which it slides are pinned. That can leave one cell's modulus a fifth too high. The moduli are Voigt's averages, an upper bound. Neighbours are counted within 0.4 Å of the sum of their covalent radii but not across four-membered rings, and their means are over the atoms. The mean bond length averages each kind of bond's median. The formation energy is from the elements' crystals and molecules, with no correction. The electrons' responses are plain r²SCAN's. The spectrum is of independent electrons on a finer mesh, with the empty bands raised by HSE06's shift. Tauc's line is fitted where α is 100,000 to 400,000 per cm. The index is at 1550 nm, from that spectrum alone. The index leaves out the defects' absorption, below the Tauc gap or under 0.25 eV in r²SCAN. A nearly gapless cell's index can be a fifth from the others'.", "check_against_measurements": {"summary": "Against measurements on chalcogenide films and glasses, this method's mean error, and its root-mean-square error in a change, were: density 3% low and 4% (32 cases, and 1 with no value); Young's modulus 14% low and 20% (32 cases); index 7% high and 11% (18 cases); dielectric constant κ 4% high and 24% (8 cases, and 2 with no value); Tauc gap 22% low and 29% (27 cases). Over amorphous materials of all sorts, they were 1% high and 2% for 50 bond lengths, and 1% high and 13% for 53 coordination numbers. Between like materials the Tauc gap did no better than predicting no change. There were too few cases to judge dielectric constant κ. No formation energy or thermal conductivity was compared.", "properties": {"density": {"bar": "met", "least_change_taken_as_resolved": "10%"}, "Young's modulus": {"bar": "missed, with an error in a change of 20%, against a bar of 13% and 44% for predicting no change", "least_change_taken_as_resolved": "22%"}, "refractive index": {"bar": "missed, with an error in a change of 11%, against a bar of 3.5% and 22% for predicting no change", "least_change_taken_as_resolved": "13%"}, "mean bond length": {"bar": "missed, with an error in a change of 2.7% among films, against a bar of 2% and 22% for predicting no change", "least_change_taken_as_resolved": "4%"}, "mean coordination number": {"bar": "missed, with an error in a change of 13% (15% among films), against a bar of 10% and 69% for predicting no change", "least_change_taken_as_resolved": "17%"}}, "failed": {"Tauc gap, between like materials": "an error in a change of 29%, against a bar of 9% and 24% for predicting no change"}}, "atoms_in_the_cell": {"Ge": 27, "Sb": 18, "Se": 24, "Te": 27}, "density_g_per_cm3": 5.279, "youngs_modulus_gpa": 24.88, "mean_coordination": 2.812, "mean_bond_length_angstrom": 2.638, "formation_energy_ev_per_atom": -0.05, "static_dielectric_constant": 26.244, "refractive_index": 4.038, "tauc_gap_ev": 0.83, "bulk_modulus_gpa": 18.396, "shear_modulus_gpa": 9.76, "electronic_dielectric_constant": 13.522, "hse06_gap_between_levels_at_gamma_ev": 0.883, "failures": [], "structure_from_the_learned_potential": {"cubic_cell_side_angstrom": 14.334, "positions_angstrom": {"Ge": [[11.497, 1.903, 8.687], [11.572, 0.065, 13.271], [11.602, 12.056, 11.835], [3.985, 11.196, 9.974], [11.005, 8.054, 10.847], [7.423, 14.324, 7.608], [0.718, 9.732, 12.38], [8.523, 11.951, 5.305], [7.902, 2.297, 8.711], [0.022, 6.696, 4.135], [4.545, 2.992, 7.298], [12.834, 0.216, 2.396], [8.441, 9.103, 3.243], [1.871, 2.89, 13.144], [12.848, 9.029, 9.477], [5.287, 8.421, 12.31], [2.273, 13.814, 13.172], [3.091, 13.962, 6.457], [2.504, 6.568, 12.964], [0.09, 4.618, 1.275], [7.997, 5.619, 2.786], [10.977, 4.065, 4.452], [9.171, 0.717, 12.885], [10.456, 2.681, 1.545], [8.394, 1.778, 0.623], [4.728, 0.251, 13.103], [11.274, 12.75, 7.545]], "Sb": [[10.759, 9.093, 0.023], [13.965, 10.658, 2.565], [5.269, 10.903, 7.363], [5.937, 11.892, 4.661], [13.603, 5.099, 8.982], [6.383, 6.378, 5.903], [11.31, 6.055, 7.451], [7.435, 12.063, 9.084], [1.65, 8.527, 0.241], [12.493, 8.646, 6.871], [3.315, 13.252, 2.783], [4.552, 4.178, 3.633], [2.215, 0.018, 8.996], [7.251, 0.087, 2.338], [4.573, 8.73, 0.557], [5.968, 4.882, 12.395], [0.612, 3.381, 6.987], [7.49, 12.064, 0.627]], "Se": [[9.687, 6.716, 9.375], [5.544, 8.392, 7.594], [5.501, 0.094, 6.006], [7.304, 7.171, 12.228], [9.819, 11.048, 3.511], [6.155, 9.565, 3.498], [10.891, 1.635, 3.65], [0.576, 8.347, 10.412], [4.569, 13.662, 9.999], [0.866, 4.932, 12.396], [5.406, 6.67, 3.427], [9.085, 14.22, 5.82], [12.328, 3.315, 10.393], [3.671, 7.227, 10.976], [7.786, 13.128, 12.582], [10.51, 4.988, 2.146], [11.097, 13.304, 1.051], [4.231, 5.704, 0.008], [1.769, 2.8, 1.16], [8.431, 8.106, 1.085], [13.094, 10.724, 13.333], [5.862, 10.521, 11.388], [9.809, 3.072, 7.455], [4.048, 2.509, 12.266]], "Te": [[0.479, 1.01, 12.003], [11.591, 6.752, 13.047], [2.157, 10.126, 3.804], [12.929, 11.638, 9.512], [6.911, 3.912, 0.61], [12.342, 2.535, 14.156], [2.494, 2.849, 9.14], [7.196, 3.487, 4.578], [12.457, 8.22, 3.217], [6.318, 4.391, 8.76], [1.071, 13.177, 1.067], [2.224, 11.392, 6.292], [4.715, 1.085, 1.52], [2.105, 1.073, 4.582], [9.536, 10.031, 11.813], [13.07, 12.571, 4.376], [4.67, 11.671, 0.417], [9.085, 7.282, 5.006], [8.258, 2.6, 11.304], [10.21, 14.154, 9.617], [2.016, 6.31, 2.55], [0.698, 7.449, 6.551], [13.343, 1.026, 7.077], [3.486, 5.147, 6.104], [1.789, 11.901, 11.428], [9.381, 10.695, 7.5], [13.696, 4.144, 4.029]]}}, "structure_relaxed_by_dft": {"cubic_cell_side_angstrom": 14.4, "positions_angstrom": {"Ge": [[11.499, 1.922, 8.696], [11.762, 0.241, 13.16], [11.496, 12.146, 11.985], [4.0, 11.069, 9.994], [11.221, 8.087, 11.057], [7.269, 14.398, 7.591], [0.694, 9.8, 12.381], [8.563, 12.055, 5.295], [7.879, 2.244, 8.819], [14.36, 6.662, 4.153], [4.519, 3.017, 7.18], [13.116, 0.24, 2.269], [8.648, 9.19, 3.213], [1.833, 2.911, 13.155], [12.877, 9.143, 9.516], [5.323, 8.36, 12.337], [2.302, 13.873, 13.211], [2.94, 14.07, 6.459], [2.495, 6.552, 13.037], [0.029, 4.636, 1.178], [8.008, 5.657, 2.898], [11.18, 3.843, 4.592], [9.219, 0.685, 12.885], [10.465, 2.601, 1.593], [8.425, 1.671, 0.616], [4.777, 0.288, 13.137], [11.253, 12.824, 7.584]], "Sb": [[10.996, 9.346, 0.167], [14.148, 10.624, 2.7], [5.261, 10.585, 7.359], [5.943, 11.884, 4.723], [13.63, 5.1, 8.861], [6.458, 6.436, 6.064], [11.199, 6.092, 7.57], [7.257, 12.073, 8.941], [1.638, 8.576, 0.185], [12.408, 8.673, 6.922], [3.346, 13.305, 2.778], [4.4, 4.552, 3.729], [2.168, 14.385, 9.052], [7.237, 14.346, 2.288], [4.545, 8.715, 0.499], [6.049, 4.742, 12.48], [0.625, 3.331, 6.953], [7.444, 12.053, 0.489]], "Se": [[9.865, 6.628, 9.741], [6.397, 8.378, 7.952], [5.369, 0.074, 5.992], [7.333, 7.094, 12.359], [9.982, 11.174, 3.545], [6.409, 9.9, 3.083], [11.069, 1.503, 3.64], [0.604, 8.506, 10.328], [4.554, 13.604, 9.928], [0.82, 4.954, 12.391], [5.401, 6.997, 3.656], [9.004, 14.355, 5.852], [12.428, 3.315, 10.364], [3.661, 7.189, 11.033], [7.719, 13.243, 12.543], [10.452, 4.867, 2.393], [11.327, 13.485, 0.893], [4.207, 5.671, 0.019], [1.709, 2.808, 1.103], [8.781, 8.136, 1.084], [13.271, 11.037, 13.374], [5.927, 10.462, 11.425], [9.759, 3.095, 7.533], [4.005, 2.51, 12.261]], "Te": [[0.438, 0.997, 12.087], [12.165, 7.1, 13.336], [2.185, 10.182, 4.19], [12.837, 11.753, 9.64], [7.014, 3.867, 0.655], [12.215, 2.82, 14.127], [2.527, 2.8, 9.107], [7.061, 3.558, 4.545], [12.466, 8.244, 3.331], [6.259, 4.313, 8.793], [1.137, 13.036, 1.009], [1.87, 11.62, 6.52], [4.743, 1.069, 1.498], [2.012, 1.071, 4.506], [9.64, 9.957, 12.029], [13.259, 12.713, 4.277], [4.623, 11.671, 0.333], [9.124, 7.351, 5.037], [8.374, 2.719, 11.382], [10.203, 14.257, 9.64], [1.978, 6.414, 2.544], [0.529, 7.414, 6.62], [13.339, 1.035, 7.047], [3.407, 5.323, 6.285], [1.883, 11.918, 11.446], [9.39, 10.781, 7.521], [13.856, 4.078, 3.917]]}}, "run_times": ["melt and quench on a learned NEP in LAMMPS, and an anneal on PET-MAD-S 1.6, 6 runs (96 to 104 atoms): 1,160 to 1,244 s each on 4 vCPUs (AMD EPYC).", "r²SCAN+rVV10 relaxation in VASP, 6 runs (96 to 104 atoms): 323 to 977 s each on 16 vCPUs (AMD EPYC, Intel Xeon).", "r²SCAN response to a field in VASP, 4 runs (96 to 104 atoms): 2,041 to 4,642 s each on 16 vCPUs (AMD EPYC).", "r²SCAN+rVV10 force constants in VASP, 3 runs (96 to 104 atoms): 436 to 669 s each on 16 vCPUs (AMD EPYC).", "r²SCAN+rVV10 elastic constants in VASP, 6 runs (96 to 104 atoms): 648 to 1,070 s each on 16 vCPUs (AMD EPYC).", "HSE06 levels in VASP, 4 runs (96 to 104 atoms): 162 to 263 s each on 16 vCPUs (AMD EPYC, Intel Xeon).", "r²SCAN optical spectrum in VASP, 4 runs (96 to 104 atoms): 376 to 781 s each on 16 vCPUs (AMD EPYC, Intel Xeon)."]}